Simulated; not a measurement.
{"formula": "Y3Au2Sn4", "space_group": "C2/m", "property": "Mössbauer parameters", "of": {"nucleus": "197Au"}, "method": {"name": "r²SCAN", "program": "dft", "known_error": "Those of linear gold(I) were 11 to 38% too small, and those of square-planar gold(III) up to 1.9 mm/s off, most of all where the measured one is near zero."}, "notes": ["Spin–orbit coupling is left out, which can move the gradients at and beside Au and Sn. In our tests it moved some heavy elements' by next to nothing, and Bi's in Bi₂Se₃ by over half.", "The line was fitted to shifts from −1.47 to +2.45 mm/s, so one outside that range may be further off."], "caution": "The crystal's structure or ground state is in some doubt; see the notes after the results.", "values": {"sites": {"Au": {"isomer_shift_mm_per_s": null, "quadrupole_splitting_mm_per_s": 1.93, "Vzz_1e21_V_per_m2": 17.9, "asymmetry": 0.31, "Vzz_axis": "at 70° to its shortest bond (to Sn)"}}}, "structure": {"cell": {"a": 11.519, "b": 4.588, "c": 8.942, "beta": 104.34}, "sites": [["Y", "2a", 0, 0, 0], ["Y", "4i", 0.3271, 0, 0.3423], ["Au", "4i", 0.3562, 0, 0.6852], ["Sn", "4i", 0.0347, 0, 0.36], ["Sn", "4i", 0.3101, 0, 0.9651]], "relaxed_in": "r²SCAN", "starting_structure": "a guess, made by putting other elements into a known structure and scaling its cell"}, "ground_state": {"method": "r²SCAN", "program": "dft", "energy_above_hull_meV_per_atom": 170, "magnetic_order": "none"}, "notes_on_the_results": {"notes": ["The parameters are for atoms at rest. Velocities are for the γ ray of 77.3 keV. The splitting has the sign of eQVzz, for the ground level's tabulated quadrupole moment Q of +547 mb (Stone, IAEA, INDC(NDS)-0833, 2021).", "At Au the isomer shift comes out as +4.36 mm/s.", "By Löwdin's projections in the DFT code, Au's d orbitals hold 9.60 electrons, and dxy + dx²−y² − (dxz + dyz)/2 − dz² is −0.07, with z along the axis of Vzz. These counts move charge from anions to cations, so they compare only between sites with like neighbours, and to about 0.03 electron. A positive imbalance makes Vzz more positive, but uneven p orbitals, which aren't counted, often outweigh it.", "The isomer shift is against a source in Pt, from the density at the nucleus by a straight line that is fitted to the measured shifts of 12 sites. It misses those by nearly a fifth of their range, so the shift isn't given as a value.", "The remaining notes are on the crystal's structure and ground state.", "The crystal's relaxation moved far from the starting structure.", "Started from a learned potential's guess instead, DFT relaxes the crystal into another form, with space group C2/m and 25.00 Å³ per atom, which is 12 meV per atom lower, and which the energy above the hull doesn't count."]}, "run_times": {"this_property": ["r²SCAN single point with electric field gradients (9 atoms, 1,728 k-points): 44 s on 16 vCPUs (Intel Xeon).", "r²SCAN single point with electric field gradients on a coarser k-mesh as a check (9 atoms, 810 k-points): 2.3 min on 4 vCPUs (Intel Xeon).", "r²SCAN single point (9 atoms, 450 k-points): 14 s on 16 vCPUs (AMD EPYC).", "Together these used 25 vCPU-minutes."]}}